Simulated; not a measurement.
{"formula": "AuAlS2", "space_group": "R-3m", "property": "quasiparticle band gap", "method": {"name": "G₀W₀ from r²SCAN with the DFT code's correction for the incomplete basis, without phonons or spin–orbit coupling, but for the values that name the coupling", "program": "The DFT code, with the basis correction from", "known_error": "In our one test on a compound of Au, G₀W₀ from r²SCAN with the basis correction and the self-energy's diagonal alone lay 0.20 eV below one measured optical gap (8%), which an exciton can lower. Spin–orbit coupling was included in that test."}, "notes": ["For the gap with spin–orbit coupling, each band edge is moved as the coupling moves it in r²SCAN.", "Excitons absorb light below this gap: by some tens of meV in a covalent semiconductor, by up to several tenths of an eV in an oxide, and by 1 to 4 eV where molecular ions or separate groups, such as NO₂⁻ or VO₄³⁻, hold them.", "Coordinates of k are in the reciprocal axes of the conventional cell."], "structure": {"cell": {"a": 3.541, "c": 21.426}, "sites": [["Au", "3a", 0, 0, 0], ["Al", "3b", 0, 0, 0.5], ["S", "6c", 0, 0, 0.1074]], "relaxed_in": "r²SCAN", "starting_structure": "a calculated one from the Open Quantum Materials Database"}, "values": {"band_gap_eV": 2.95, "gap_type": "indirect", "valence_top_at": "near k = (0, 0.15, 1.03)", "conduction_bottom_at": "zone-boundary point k = (0.5, 0, 0.5)", "least_direct_gap_eV": 3.54, "least_direct_gap_at": "zone-boundary point k = (0.5, 0, 0.5)", "numerical_error_eV": 0.25, "quasiparticle_weight_at_valence_top": 0.78, "quasiparticle_weight_at_conduction_bottom": 0.82, "gap_between_the_same_states_in_r²SCAN_eV": 2.0, "gap_between_the_same_states_with_bare_exchange_eV": 8.2, "band_gap_with_spin_orbit_eV": 2.89, "valence_top_with_spin_orbit_at": "zone-boundary point k = (0, 0, 1.5)", "least_direct_gap_with_spin_orbit_eV": 3.32}, "ground_state": {"method": "r²SCAN", "program": "dft", "energy_above_hull_meV_per_atom": 0, "band_gap_eV": 2.0, "band_gap_with_spin_orbit_eV": 1.93, "magnetic_order": "none"}, "notes_on_the_results": {"notes": ["On 128 k-points, with the screening and the empty bands cut off at 100 eV, G₀W₀'s gap is an unconverged 2.52 eV between the final edge states. Extrapolating the mesh, from 32 and 128 points, changes that by +0.02 eV. The DFT code's own correction for the incomplete basis, taken from two further runs on that finer mesh, one without it and one with it and with the program's own choice of bands and screening cutoff, changes it by +0.41 eV. An edge lies between the mesh's points, where the correction is interpolated. The numerical error is about ±0.25 eV, mostly from the basis. The basis's share of that error isn't measured for this crystal, but is taken as 40% of the correction, and at least 0.25 eV.", "The compact d levels of Au converge very slowly with the basis in GW, so where they form a band edge, the gap rests on the DFT code's correction for that basis, and may be off by a few tenths of an eV. Its accuracy isn't established for Au, where the error may be larger.", "As is usual, this G₀W₀ takes only the self-energy's diagonal, and linearises the quasiparticle equation. The weights Z are from the runs without the basis correction.", "The DFT code gives the quasiparticle levels and their correction for the basis, and our own scripts extrapolate them in k-points and interpolate them onto a denser mesh of k-points."]}, "run_times": {"this_property": ["G₀W₀@r²SCAN quasiparticle energies with their ground state, 2 runs (4 atoms, 193 bands, 100 eV screening cutoff): 8 s (32 k-points) and 20 s (128 k-points) on 4 vCPUs (AMD EPYC).", "r²SCAN single point with band energies, 2 runs (4 atoms, 196 k-points): 7 s (bands at 2 k-points) and 8 s (bands at 16 k-points) on 4 vCPUs (AMD EPYC).", "G₀W₀@r²SCAN quasiparticle energies without the basis correction, with their ground state (4 atoms, 128 k-points, 193 bands, 100 eV screening cutoff): 78 s on 4 vCPUs (Intel Xeon).", "G₀W₀@r²SCAN quasiparticle energies with the basis correction, with their ground state (4 atoms, 128 k-points, 129 bands, 100 eV screening cutoff): 75 s on 4 vCPUs (Intel Xeon).", "r²SCAN+SOC single point with band energies (4 atoms, 196 k-points, with a search for the band edges over many further k-points): 5 s on 16 vCPUs (AMD EPYC).", "Together these used 14 vCPU-minutes."]}}